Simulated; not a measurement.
{"material": "amorphous Al₇₈Ta₁₄Zr₈ oxide", "nominal_atomic_percent": {"Al": 29.1, "O": 62.69, "Ta": 5.22, "Zr": 2.99}, "how_its_cells_were_made": "The learned potential PET-MAD-S 1.6 cooled 6 melts of about 99 atoms (starting temperature 3000 to 3500 K) at 65 to 78 K/ps, with its pressure corrected to DFT's, to 45% of their starting temperature, and then to 300 K in a few ps. VASP, in r²SCAN+rVV10 without spin, then relaxed each glass's atoms and volume at 0 K. Springs kept the hot anions from pairing. So fast a quench leaves more disorder than a real glass has, and the composition may really crystallise or unmix.", "cell": "Number 3 of 6. One cell's values scatter about the glass's.", "atoms_in_the_cell": {"Al": 29, "O": 62, "Ta": 5, "Zr": 3}, "structure": {"method": "A learned potential's quench, last relaxed in r²SCAN+rVV10 by our DFT code.", "cubic_cell_side_angstrom": 10.43, "positions_angstrom": {"Al": [[7.15, 6.65, 1.51], [0.05, 10.35, 1.23], [3.37, 3.2, 7.61], [8.4, 2.43, 5.97], [9.6, 4.79, 2.21], [4.59, 8.03, 3.13], [1.07, 7.66, 9.37], [8.46, 8.56, 9.98], [2.48, 4.9, 10.01], [5.18, 3.55, 9.49], [3.84, 7.79, 7.79], [6.62, 7.52, 6.25], [10.35, 7.4, 1.78], [10.13, 9.57, 7.46], [1.75, 0.51, 9.22], [7.28, 10.42, 7.52], [2.37, 5.64, 2.38], [6.37, 0.63, 10.23], [9.3, 5.99, 8.13], [7.0, 3.72, 0.93], [3.45, 0.05, 1.01], [6.36, 9.69, 1.99], [0.89, 2.18, 7.15], [6.49, 4.13, 3.62], [6.58, 6.28, 8.84], [1.52, 5.53, 7.11], [3.06, 7.64, 0.58], [5.24, 2.74, 5.33], [4.29, 0.64, 8.1]], "O": [[5.45, 7.1, 7.74], [2.95, 6.61, 6.81], [9.26, 4.31, 8.55], [4.86, 2.37, 8.25], [6.44, 4.73, 9.62], [3.07, 1.24, 2.32], [6.14, 7.88, 2.24], [7.11, 2.24, 10.18], [0.4, 1.77, 8.92], [3.35, 6.75, 3.36], [3.28, 5.92, 0.86], [2.59, 1.47, 7.67], [3.74, 4.44, 8.91], [1.5, 2.03, 4.99], [5.09, 3.24, 0.82], [1.39, 5.87, 8.95], [8.82, 6.46, 1.94], [9.72, 7.35, 9.22], [9.98, 3.27, 6.12], [3.05, 7.84, 9.31], [10.27, 3.19, 2.93], [7.28, 9.68, 0.36], [9.43, 1.32, 0.93], [8.59, 9.51, 8.34], [3.7, 8.79, 1.66], [8.04, 1.59, 7.45], [9.6, 8.86, 0.94], [1.7, 3.78, 7.38], [1.33, 7.73, 0.71], [9.62, 5.2, 4.16], [10.35, 6.26, 6.72], [0.71, 5.65, 1.95], [7.5, 2.93, 2.62], [5.01, 3.01, 3.56], [6.58, 9.35, 6.28], [10.29, 8.76, 5.89], [2.76, 9.77, 4.83], [7.93, 7.36, 4.99], [7.63, 0.11, 2.82], [0.23, 0.61, 6.65], [0.08, 0.25, 2.97], [3.94, 9.45, 7.23], [5.26, 0.42, 1.14], [1.01, 9.33, 8.61], [2.4, 3.5, 0.68], [5.95, 0.11, 8.62], [1.59, 0.09, 0.54], [5.18, 9.73, 3.56], [4.93, 7.74, 5.16], [1.67, 5.21, 5.22], [0.18, 7.84, 3.51], [4.96, 1.12, 5.93], [6.96, 3.2, 5.26], [2.68, 4.15, 3.27], [7.72, 6.48, 7.49], [6.55, 5.09, 2.04], [9.02, 1.36, 4.71], [7.24, 7.17, 10.21], [8.82, 4.03, 0.75], [5.71, 5.39, 4.61], [4.07, 3.81, 6.08], [3.51, 0.34, 9.66]], "Ta": [[0.68, 3.68, 4.59], [4.6, 9.78, 5.36], [9.71, 7.01, 4.95], [3.63, 2.92, 2.06], [8.79, 1.5, 2.84]], "Zr": [[0.84, 10.38, 4.79], [9.1, 2.68, 9.58], [3.87, 5.72, 5.12]]}}, "density": {"method": "The volume that VASP's r²SCAN+rVV10 gave after the learned potential's quench.", "known_error": "It was 4% from the measured density (root mean square) in 45 oxide glasses and dense films.", "g_per_cm3": 4.32}, "thermal_conductivity": {"method": "Calculated by the harmonic theory of Allen and Feldman, in r²SCAN+rVV10 without spin, by our plane-wave PAW DFT code. That relaxed the cell's atoms again at its volume, to 0.003 eV/Å, and found its force constants by perturbation theory, at 500 eV and Γ. They were interpolated to 4×4×4 wavevectors, with the long-ranged forces of the Born charges. A mode's diffusivity sums its couplings to the others by the heat flux, and we gave that sum's delta function a Gaussian's standard deviation of 1.5 meV, which is four spacings of the lower half of the modes. The modes have Bose–Einstein statistics, and the structure is frozen at every temperature. Anharmonicity, the long free paths of sound waves, any electrons' heat and a film's interfaces are left out.", "known_error": "It usually reads low, and it failed its check on films. For about 55 bulk oxide glasses at room temperature, it gave a median 0.8 of the measured value, and 0.65 to 1.1 for eight in ten. About a quarter of those were measured as diffusivities, which we multiplied by our own heat capacities. For 19 oxide and nitride films the median was 0.8 too, but that range was 0.5 to 1.6, and it predicted the changes between one laboratory's films no better than assuming none. In–Zn and In–Ga–Zn oxides read 0.45 to 0.75, and no oxide of Hf or Zr could be checked. Other temperatures are nearly unchecked, and the cold values can be much lower still, as Si₃N₄'s was at 100 K.", "at_300_k_w_per_m_k": 1.13, "along_x_y_and_z_at_300_k_w_per_m_k": [1.15, 1.13, 1.11], "by_temperature_w_per_m_k": {"100 K": 0.444, "150 K": 0.693, "200 K": 0.886, "250 K": 1.03, "300 K": 1.13, "400 K": 1.27, "500 K": 1.35, "600 K": 1.4}}, "dielectric_response": {"method": "Perturbation theory in r²SCAN+rVV10 by our DFT code, on a shifted 2×2×2 mesh, with the ions' part from the harmonic modes at Γ. One soft mode can dominate that part in a cell.", "known_error": "These weren't themselves checked against measurements. In 356 oxide cells both constants were a median 2% above those of a method in VASP, whose static constant erred by about 25% against measured oxides. That one was 1.6 to 1.8 times too high for five of nine films with much La or Zr, and only 0.4 to 0.6 of the four highest measured constants, those of Nb₂O₅, SrTa₂O₆, LaLuO₃ and a bismuth borate.", "electronic_dielectric_constant": 3.21, "static_dielectric_constant": 11.0, "mean_born_charges_e": {"Al": 2.88, "O": -2.0, "Ta": 5.19, "Zr": 4.79}}, "run_times": ["r²SCAN+rVV10 relaxation, perturbation theory with a field and Allen–Feldman sums in our DFT code (99 atoms): 244 s on 16 vCPUs (AMD EPYC)."]}